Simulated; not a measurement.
{"formula": "Ti6PtSn", "space_group": "Pm-3", "property": "magnetic ground state among collinear orders", "method": {"name": "r²SCAN", "program": "dft", "known_error": "On metals with no moment on V to Ni or in an f shell in our tests, it told rightly whether a magnet has a net moment or is an antiferromagnet in 4 of 7, gave moments to 7 of 18 that have no magnetic order, and made weak magnets' moments several times too large. Its competing phases and elements may have used any of our builds. Put on one zero, their energies agreed within 0.13 meV per atom in nine of ten, but about one magnetic run in fifty ended in another state."}, "notes": ["The moments are spins alone, and a site's is that within a sphere whose radius is about 0.4 of its atom's shortest bond.", "The values with spin–orbit coupling rest on a further run, with no atom moved and the spins started along c. All the others leave it out."], "caution": "Some of these results are doubtful; see the notes after them.", "structure": {"cell": {"a": 5.119}, "sites": [["Ti", "6f", 0.2396, 0, 0.5], ["Pt", "1a", 0, 0, 0], ["Sn", "1b", 0.5, 0.5, 0.5]], "relaxed_in": "r²SCAN", "starting_structure": "a calculated one from the Open Quantum Materials Database"}, "values": {"magnetic_order": "ferromagnetic", "kind_of_order_is_decided_in_this_method": false, "net_moment_μB_per_formula_unit": 0.47, "magnetisation_T": 0.041, "site_moments_μB": {"Ti": 0.05}, "spin_polarisation_at_fermi_level_percent": -5, "with_spin_orbit": {"net_spin_moment_μB_per_formula_unit": 0.48}, "without_it_on_the_same_k_points": {"net_spin_moment_μB_per_formula_unit": 0.51}, "list_of_orders": [{"order": "spins opposed in all of the Ti–Ti pairs at 2.67 Å (0.2 μB on Ti)", "energy_meV_per_magnetic_atom": -0.1}, {"order": "parallel spins", "energy_meV_per_magnetic_atom": 0}, {"order": "no moments", "energy_meV_per_magnetic_atom": 0.8}]}, "ground_state": {"method": "r²SCAN", "program": "dft", "energy_above_hull_meV_per_atom": 24}, "notes_on_the_results": {"notes": ["By their coarse meshes of k-points, the list's energies can be several meV off.", "The polarisation is averaged over about 0.1 eV, and is negative since it favours the minority spin.", "The magnetic order is undecided, since the lowest states are too close to rank with confidence. One of them has opposed spins and no net moment, and the values are for another. DFT often gives a metal weak moments that the real one lacks, so this one's may not be real.", "This is the lowest state found from eight collinear starts. The list's distances and energies, per Ti, are from rougher runs with fewer k-points, on the structure relaxed from parallel spins. With the full k-points, and relaxed only where that promised a gain, the best other state lies 0.1 meV per Ti higher."]}}